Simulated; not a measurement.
{"material": "Mg₀.₁₂₅Zn₀.₈₇₅O/Mg₀.₁₂₅Cd₀.₁₂₅Zn₀.₇₅O on ZnO(0001)", "family": "junctions of wurtzite nitrides and oxides", "design": {"substrate": "ZnO", "face": "0001", "first": "Mg0.125Zn0.875O", "second": "Mg0.125Cd0.125Zn0.75O"}, "junction": "Mg₀.₁₂₅Zn₀.₈₇₅O/Mg₀.₁₂₅Cd₀.₁₂₅Zn₀.₇₅O on ZnO(0001)", "substrate": "ZnO", "face": "0001", "method": "VASP. Each layer is strained to the substrate's lattice and relaxed in r²SCAN+rVV10. Its band edges are HSE06's, plus the shift that spin–orbit coupling gives the valence edge in r²SCAN. A superlattice of the two, relaxed in r²SCAN, lines them up. An alloy's conduction edge is the centre of its lowest unfolded valley.", "check_against_measurements": {"summary": "Against ten measured wurtzite junctions, all with GaN or ZnO as one side, changes in the barrier for holes were worse than predicting none. That comes from ScAlN on GaN, which missed a second-hand value (Jin et al., 2020, as quoted by Lonergan et al., 2026) by 0.79 eV. Our DFT code gives the same barrier within 0.01, and the cause is unchecked. Scandium was left out of these rules after that was seen. The other nine missed by 0.07 on average, where their measured barriers average only 0.11 and none is over 0.25, so they miss the bar too. Of four barriers for electrons, two came out at about half the measured value, and one at over twice it. Larger barriers are unchecked, and the gaps weren't scored.", "properties": {"barrier for electrons": {"bar": "missed, with only four measured junctions against the six needed, which were 0.18 eV off on barriers that average 0.33", "least_change_taken_as_resolved": "0.35 eV"}, "barrier for holes": {"bar": "missed, with an error in a change of 0.25 eV, or 0.09 without one junction with scandium, where predicting no change has 0.17 and the bar is half of that", "least_change_taken_as_resolved": "0.35 eV"}}, "failed": {"barrier for holes, counting one junction with scandium, which was then left out of the family": "an error in a change of 0.25 eV, against a bar of 0.09 and 0.17 for predicting no change"}}, "limits": "The atoms are at rest and the interfaces abrupt. Each layer is taken as coherent and uniform, whether or not it could be grown so. This method's gaps are mostly too small, by up to about 0.3 eV in cubic III–V compounds, 0.5 in cubic II–VI ones and 0.9 in ZnO, so it can close a narrow gap that is really open. On this polar face the layers' polarisation gives them fields. The barriers are the steps at the interfaces, without those. An alloy's small cell can split its top valence bands without any strain, which lifts its valence edge. The small cell also mixes the valleys, so the conduction edge can lie 0.3 eV above the cell's lowest level, and is then uncertain by about 0.1. The line-up is the mean over two cuts of the alloy's cell, of which the first is shown.", "definition": "A barrier is the step in energy that a carrier meets in passing from the first layer into the second, as the mean of the superlattice's two interfaces. For electrons it is the second layer's conduction edge less the first's, and for holes the first layer's valence edge less the second's.", "barriers_eV": {"HSE06": {"electrons": -0.312, "holes": -0.044}, "HSE06 with spin–orbit coupling": {"electrons": -0.312, "holes": -0.032}}, "alignment_as_calculated": "of type I, with both carriers in the second layer, though its smaller barrier is near enough to zero for the method's error to change the type", "fields_along_0001_in_the_superlattices_layers_MV_per_cm": [2.8, -2.0], "first_layer": {"material": "Mg0.125Zn0.875O", "cell": "one special quasirandom structure of 32 atoms", "unstrained_a_by_Vegards_law_A": 3.229, "mean_strain_in_plane_percent": -0.03, "strain_along_growth_axis_percent": -0.15, "mean_tensile_stress_in_plane_GPa": -0.4, "mean_bond_lengths_A": {"Mg–O": 1.957, "Zn–O": 1.97}, "band_gap_eV": {"HSE06": 2.76, "HSE06 with spin–orbit coupling": 2.743}, "HSE06_valleys_above_conduction_edge_eV": {"Γ": [0.0], "U": [4.67, 4.68, 4.67], "M": [5.25, 5.26, 5.25], "K": [6.53]}, "r2SCAN_splitting_of_top_two_valence_bands_by_strain_and_the_cells_low_symmetry_eV": 0.035, "structure_before_relaxing": {"cell_A": [[6.456, 0.0, 0.0], [-3.228, 5.591, 0.0], [0.0, 0.0, 10.426]], "symbols": ["Mg", "O", "Zn", "O", "Zn", "O", "Zn", "O", "Zn", "O", "Mg", "O", "Zn", "O", "Zn", "O", "Zn", "O", "Zn", "O", "Zn", "O", "Zn", "O", "Zn", "O", "Zn", "O", "Zn", "O", "Zn", "O"], "positions_A": [[0.0, 1.864, 1.303], [0.0, 1.864, 3.258], [1.614, 0.932, 3.91], [1.614, 0.932, 0.652], [0.0, 1.864, 6.516], [0.0, 1.864, 8.471], [1.614, 0.932, 9.123], [1.614, 0.932, 5.865], [-1.614, 4.659, 1.303], [-1.614, 4.659, 3.258], [0.0, 3.727, 3.91], [0.0, 3.727, 0.652], [-1.614, 4.659, 6.516], [-1.614, 4.659, 8.471], [0.0, 3.727, 9.123], [0.0, 3.727, 5.865], [3.228, 1.864, 1.303], [3.228, 1.864, 3.258], [4.842, 0.932, 3.91], [4.842, 0.932, 0.652], [3.228, 1.864, 6.516], [3.228, 1.864, 8.471], [4.842, 0.932, 9.123], [4.842, 0.932, 5.865], [1.614, 4.659, 1.303], [1.614, 4.659, 3.258], [3.228, 3.727, 3.91], [3.228, 3.727, 0.652], [1.614, 4.659, 6.516], [1.614, 4.659, 8.471], [3.228, 3.727, 9.123], [3.228, 3.727, 5.865]]}, "structure_after_relaxing": {"cell_A": [[6.456, 0.0, 0.0], [-3.228, 5.591, 0.0], [0.0, 0.0, 10.408]], "symbols": ["Mg", "O", "Zn", "O", "Zn", "O", "Zn", "O", "Zn", "O", "Mg", "O", "Zn", "O", "Zn", "O", "Zn", "O", "Zn", "O", "Zn", "O", "Zn", "O", "Zn", "O", "Zn", "O", "Zn", "O", "Zn", "O"], "positions_A": [[-0.0, 1.861, 1.275], [-0.0, 1.883, 3.24], [1.596, 0.937, 3.889], [1.607, 0.936, 0.663], [0.0, 1.874, 6.509], [0.0, 1.863, 8.485], [1.621, 0.922, 9.097], [1.608, 0.932, 5.868], [-1.613, 4.667, 1.29], [-1.606, 4.661, 3.268], [-0.0, 3.73, 3.886], [-0.0, 3.721, 0.676], [-1.611, 4.656, 6.494], [-1.615, 4.652, 8.468], [-0.0, 3.733, 9.107], [0.0, 3.727, 5.85], [3.228, 1.85, 1.291], [3.228, 1.864, 3.27], [4.86, 0.937, 3.889], [4.849, 0.936, 0.663], [3.228, 1.862, 6.486], [3.228, 1.858, 8.463], [4.835, 0.922, 9.097], [4.848, 0.932, 5.868], [1.613, 4.667, 1.29], [1.606, 4.661, 3.268], [3.228, 3.739, 3.883], [3.228, 3.723, 0.666], [1.611, 4.656, 6.494], [1.615, 4.652, 8.468], [3.228, 3.718, 9.099], [3.228, 3.727, 5.864]]}}, "second_layer": {"material": "Mg0.125Cd0.125Zn0.75O", "cell": "one special quasirandom structure of 32 atoms", "unstrained_a_by_Vegards_law_A": 3.275, "mean_strain_in_plane_percent": -1.44, "strain_along_growth_axis_percent": 1.23, "mean_tensile_stress_in_plane_GPa": -3.1, "mean_bond_lengths_A": {"Cd–O": 2.152, "Mg–O": 1.953, "Zn–O": 1.97}, "band_gap_eV": {"HSE06": 2.405, "HSE06 with spin–orbit coupling": 2.399}, "HSE06_valleys_above_conduction_edge_eV": {"Γ": [0.0], "U": [4.63, 4.63, 4.66], "M": [5.13, 5.14, 5.14], "K": [6.29]}, "r2SCAN_splitting_of_top_two_valence_bands_by_strain_and_the_cells_low_symmetry_eV": 0.042, "structure_before_relaxing": {"cell_A": [[6.456, 0.0, 0.0], [-3.228, 5.591, 0.0], [0.0, 0.0, 10.67]], "symbols": ["Mg", "O", "Cd", "O", "Zn", "O", "Zn", "O", "Cd", "O", "Zn", "O", "Zn", "O", "Zn", "O", "Zn", "O", "Zn", "O", "Zn", "O", "Mg", "O", "Zn", "O", "Zn", "O", "Zn", "O", "Zn", "O"], "positions_A": [[0.0, 1.864, 1.334], [0.0, 1.864, 3.334], [1.614, 0.932, 4.001], [1.614, 0.932, 0.667], [0.0, 1.864, 6.669], [0.0, 1.864, 8.669], [1.614, 0.932, 9.336], [1.614, 0.932, 6.002], [-1.614, 4.659, 1.334], [-1.614, 4.659, 3.334], [0.0, 3.727, 4.001], [0.0, 3.727, 0.667], [-1.614, 4.659, 6.669], [-1.614, 4.659, 8.669], [0.0, 3.727, 9.336], [0.0, 3.727, 6.002], [3.228, 1.864, 1.334], [3.228, 1.864, 3.334], [4.842, 0.932, 4.001], [4.842, 0.932, 0.667], [3.228, 1.864, 6.669], [3.228, 1.864, 8.669], [4.842, 0.932, 9.336], [4.842, 0.932, 6.002], [1.614, 4.659, 1.334], [1.614, 4.659, 3.334], [3.228, 3.727, 4.001], [3.228, 3.727, 0.667], [1.614, 4.659, 6.669], [1.614, 4.659, 8.669], [3.228, 3.727, 9.336], [3.228, 3.727, 6.002]]}, "structure_after_relaxing": {"cell_A": [[6.456, 0.0, 0.0], [-3.228, 5.591, 0.0], [0.0, 0.0, 10.708]], "symbols": ["Mg", "O", "Cd", "O", "Zn", "O", "Zn", "O", "Cd", "O", "Zn", "O", "Zn", "O", "Zn", "O", "Zn", "O", "Zn", "O", "Zn", "O", "Mg", "O", "Zn", "O", "Zn", "O", "Zn", "O", "Zn", "O"], "positions_A": [[-0.0, 1.87, 1.276], [-0.099, 1.939, 3.228], [1.622, 1.02, 4.15], [1.61, 1.056, 0.565], [-0.043, 1.856, 6.766], [-0.035, 1.858, 8.723], [1.619, 0.946, 9.301], [1.61, 0.911, 6.304], [-1.616, 4.654, 1.367], [-1.612, 4.562, 3.523], [0.03, 3.705, 4.066], [0.118, 3.67, 0.575], [-1.617, 4.591, 6.74], [-1.614, 4.639, 8.721], [0.034, 3.731, 9.334], [0.008, 3.694, 6.045], [3.244, 1.864, 1.26], [3.341, 1.943, 3.228], [4.849, 0.952, 3.987], [4.86, 0.922, 0.639], [3.266, 1.857, 6.754], [3.263, 1.859, 8.71], [4.839, 0.921, 9.382], [4.841, 0.928, 5.978], [1.602, 4.671, 1.347], [1.611, 4.664, 3.347], [3.197, 3.714, 4.058], [3.096, 3.682, 0.563], [1.61, 4.66, 6.68], [1.611, 4.693, 8.644], [3.193, 3.728, 9.321], [3.213, 3.697, 6.04]]}}, "superlattice_before_relaxing": {"cell_A": [[6.456, 0.0, 0.0], [-3.228, 5.591, 0.0], [0.0, 0.0, 31.674]], "symbols": ["Mg", "O", "Zn", "O", "Zn", "O", "Zn", "O", "Zn", "O", "Mg", "O", "Zn", "O", "Zn", "O", "Zn", "O", "Zn", "O", "Zn", "O", "Zn", "O", "Zn", "O", "Zn", "O", "Zn", "O", "Zn", "O", "Mg", "O", "Zn", "O", "Zn", "O", "Mg", "O", "Zn", "O", "Zn", "O", "Zn", "O", "Zn", "O", "Mg", "O", "Cd", "O", "Zn", "O", "Zn", "O", "Cd", "O", "Zn", "O", "Zn", "O", "Zn", "O", "Zn", "O", "Zn", "O", "Zn", "O", "Mg", "O", "Zn", "O", "Zn", "O", "Zn", "O", "Zn", "O", "Mg", "O", "Cd", "O", "Cd", "O", "Zn", "O", "Zn", "O", "Zn", "O", "Zn", "O", "Zn", "O"], "positions_A": [[-0.0, 1.861, 1.275], [-0.0, 1.883, 3.24], [1.596, 0.937, 3.889], [1.607, 0.936, 0.663], [0.0, 1.874, 6.509], [0.0, 1.863, 8.485], [1.621, 0.922, 9.097], [1.608, 0.932, 5.868], [-1.613, 4.667, 1.29], [-1.606, 4.661, 3.268], [-0.0, 3.73, 3.886], [-0.0, 3.721, 0.676], [-1.611, 4.656, 6.494], [-1.615, 4.652, 8.468], [-0.0, 3.733, 9.107], [0.0, 3.727, 5.85], [3.228, 1.85, 1.291], [3.228, 1.864, 3.27], [4.86, 0.937, 3.889], [4.849, 0.936, 0.663], [3.228, 1.862, 6.486], [3.228, 1.858, 8.463], [4.835, 0.922, 9.097], [4.848, 0.932, 5.868], [1.613, 4.667, 1.29], [1.606, 4.661, 3.268], [3.228, 3.739, 3.883], [3.228, 3.723, 0.666], [1.611, 4.656, 6.494], [1.615, 4.652, 8.468], [3.228, 3.718, 9.099], [3.228, 3.727, 5.864], [-0.0, 1.861, 11.683], [-0.0, 1.883, 13.648], [1.596, 0.937, 14.297], [1.607, 0.936, 11.071], [-1.613, 4.667, 11.698], [-1.606, 4.661, 13.676], [-0.0, 3.73, 14.294], [-0.0, 3.721, 11.084], [3.228, 1.85, 11.699], [3.228, 1.864, 13.679], [4.86, 0.937, 14.297], [4.849, 0.936, 11.071], [1.613, 4.667, 11.698], [1.606, 4.661, 13.676], [3.228, 3.739, 14.291], [3.228, 3.723, 11.075], [-0.0, 1.87, 16.888], [-0.099, 1.939, 18.84], [1.622, 1.02, 19.762], [1.61, 1.056, 16.178], [-0.043, 1.856, 22.378], [-0.035, 1.858, 24.335], [1.619, 0.946, 24.913], [1.61, 0.911, 21.916], [-1.616, 4.654, 16.979], [-1.612, 4.562, 19.135], [0.03, 3.705, 19.678], [0.118, 3.67, 16.187], [-1.617, 4.591, 22.352], [-1.614, 4.639, 24.333], [0.034, 3.731, 24.946], [0.008, 3.694, 21.657], [3.244, 1.864, 16.872], [3.341, 1.943, 18.841], [4.849, 0.952, 19.6], [4.86, 0.922, 16.251], [3.266, 1.857, 22.366], [3.263, 1.859, 24.322], [4.839, 0.921, 24.994], [4.841, 0.928, 21.59], [1.602, 4.671, 16.959], [1.611, 4.664, 18.959], [3.197, 3.714, 19.671], [3.096, 3.682, 16.176], [1.61, 4.66, 22.292], [1.611, 4.693, 24.256], [3.193, 3.728, 24.933], [3.213, 3.697, 21.652], [-0.0, 1.87, 27.596], [-0.099, 1.939, 29.548], [1.622, 1.02, 30.47], [1.61, 1.056, 26.886], [-1.616, 4.654, 27.687], [-1.612, 4.562, 29.843], [0.03, 3.705, 30.386], [0.118, 3.67, 26.895], [3.244, 1.864, 27.58], [3.341, 1.943, 29.549], [4.849, 0.952, 30.308], [4.86, 0.922, 26.959], [1.602, 4.671, 27.667], [1.611, 4.664, 29.667], [3.197, 3.714, 30.379], [3.096, 3.682, 26.884]]}, "superlattice_after_relaxing": {"cell_A": [[6.456, 0.0, 0.0], [-3.228, 5.591, 0.0], [0.0, 0.0, 31.674]], "symbols": ["Mg", "O", "Zn", "O", "Zn", "O", "Zn", "O", "Zn", "O", "Mg", "O", "Zn", "O", "Zn", "O", "Zn", "O", "Zn", "O", "Zn", "O", "Zn", "O", "Zn", "O", "Zn", "O", "Zn", "O", "Zn", "O", "Mg", "O", "Zn", "O", "Zn", "O", "Mg", "O", "Zn", "O", "Zn", "O", "Zn", "O", "Zn", "O", "Mg", "O", "Cd", "O", "Zn", "O", "Zn", "O", "Cd", "O", "Zn", "O", "Zn", "O", "Zn", "O", "Zn", "O", "Zn", "O", "Zn", "O", "Mg", "O", "Zn", "O", "Zn", "O", "Zn", "O", "Zn", "O", "Mg", "O", "Cd", "O", "Cd", "O", "Zn", "O", "Zn", "O", "Zn", "O", "Zn", "O", "Zn", "O"], "positions_A": [[-0.035, 1.844, 1.341], [-0.028, 1.877, 3.284], [1.587, 0.914, 3.88], [1.599, 0.924, 0.874], [0.001, 1.856, 6.513], [0.001, 1.847, 8.479], [1.617, 0.907, 9.107], [1.602, 0.911, 5.857], [-1.616, 4.607, 1.298], [-1.611, 4.626, 3.275], [-0.005, 3.722, 3.911], [0.012, 3.679, 0.662], [-1.617, 4.64, 6.502], [-1.616, 4.639, 8.468], [-0.007, 3.713, 9.116], [-0.003, 3.714, 5.859], [3.259, 1.843, 1.343], [3.234, 1.853, 3.305], [4.849, 0.913, 3.937], [4.851, 0.933, 0.589], [3.213, 1.845, 6.497], [3.222, 1.844, 8.464], [4.834, 0.912, 9.095], [4.839, 0.912, 5.897], [1.603, 4.668, 1.281], [1.592, 4.652, 3.257], [3.212, 3.733, 3.902], [3.205, 3.696, 0.65], [1.604, 4.635, 6.519], [1.611, 4.635, 8.482], [3.23, 3.703, 9.106], [3.217, 3.713, 5.872], [0.0, 1.85, 11.689], [-0.001, 1.893, 13.638], [1.61, 0.964, 14.293], [1.606, 0.931, 11.072], [-1.608, 4.664, 11.71], [-1.598, 4.676, 13.685], [0.024, 3.745, 14.265], [-0.003, 3.707, 11.083], [3.235, 1.844, 11.695], [3.246, 1.868, 13.658], [4.865, 0.94, 14.305], [4.856, 0.937, 11.055], [1.615, 4.667, 11.673], [1.607, 4.686, 13.632], [3.214, 3.749, 14.253], [3.237, 3.719, 11.071], [-0.007, 1.901, 16.906], [-0.105, 1.958, 18.852], [1.619, 1.047, 19.76], [1.605, 1.078, 16.25], [-0.042, 1.864, 22.379], [-0.041, 1.855, 24.336], [1.62, 0.95, 24.894], [1.611, 0.922, 21.917], [-1.614, 4.666, 17.015], [-1.611, 4.583, 19.169], [0.033, 3.722, 19.682], [0.105, 3.684, 16.197], [-1.615, 4.601, 22.337], [-1.613, 4.643, 24.323], [0.032, 3.731, 24.927], [0.011, 3.7, 21.663], [3.252, 1.883, 16.895], [3.349, 1.959, 18.863], [4.853, 0.96, 19.605], [4.865, 0.94, 16.288], [3.27, 1.863, 22.356], [3.269, 1.856, 24.316], [4.837, 0.91, 24.976], [4.846, 0.935, 21.596], [1.593, 4.676, 16.955], [1.612, 4.676, 18.964], [3.195, 3.731, 19.676], [3.104, 3.697, 16.207], [1.611, 4.667, 22.284], [1.611, 4.69, 24.249], [3.196, 3.727, 24.909], [3.214, 3.705, 21.658], [0.001, 1.89, 27.556], [-0.096, 1.951, 29.51], [1.637, 1.026, 30.39], [1.611, 1.071, 26.871], [-1.615, 4.664, 27.653], [-1.607, 4.562, 29.814], [0.035, 3.713, 30.359], [0.123, 3.685, 26.877], [3.253, 1.875, 27.54], [3.36, 1.957, 29.512], [4.857, 0.955, 30.266], [4.87, 0.931, 26.936], [1.607, 4.682, 27.64], [1.615, 4.669, 29.642], [3.199, 3.72, 30.348], [3.097, 3.694, 26.861]]}, "run_times": ["r²SCAN+rVV10 relaxation of a strained layer in VASP, 2 runs (32 atoms): 1,713 to 3,250 s each on 16 vCPUs (AMD EPYC).", "r²SCAN and HSE06 levels of a strained layer in VASP, 2 runs (32 atoms): 2,858 to 3,132 s each on 16 vCPUs (AMD EPYC, Intel Xeon).", "r²SCAN levels of a strained layer, without and with spin–orbit coupling, in VASP, 2 runs (32 atoms): 631 to 930 s each on 16 vCPUs (AMD EPYC, Intel Xeon).", "r²SCAN relaxation of the superlattice in VASP, 2 runs (96 atoms): 1,553 to 1,694 s each on 60 vCPUs (Intel Xeon)."]}